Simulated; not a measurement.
{"formula": "Al2SiTe", "space_group": "I-42d", "property": "band gap under pressure", "method": {"name": "r²SCAN+rVV10, from cells of slightly less and more volume with the shape and atoms relaxed, at 0 K", "program": "dft", "known_error": "In our tests of r²SCAN on nine mostly stiff crystals without moments, the gap's dE/d ln V was on average 1.0 eV from the measured one and its dE/dP 7 meV per GPa, though a soft crystal's error per GPa can be many times that."}, "notes": ["The slopes leave out spin–orbit coupling, which can change them.", "The remaining notes are on the crystal's structure and ground state.", "The gap in r²SCAN+rVV10 is typically 20 to 30% too narrow, by our tests.", "With spin–orbit coupling a gap in r²SCAN+rVV10 is usually too narrow, so it needn't be nearer the real one than the gap without."], "structure": {"cell": {"a": 5.941, "c": 11.883}, "sites": [["Al", "8d", 0.2047, 0.25, 0.125], ["Si", "4a", 0, 0, 0], ["Te", "4b", 0, 0, 0.5]], "relaxed_in": "r²SCAN+rVV10", "starting_structure": "a calculated one from the Alexandria database"}, "values": {"gap_slope_with_pressure_meV_per_GPa": -29.1, "gap_slope_with_log_volume_eV": 1.74, "least_direct_gap_slope_with_log_volume_eV": 1.74, "hydrostatic_bulk_modulus_GPa": 59.8}, "ground_state": {"method": "r²SCAN+rVV10", "program": "dft", "energy_above_hull_meV_per_atom": 41, "band_gap_eV": 1.23, "band_gap_with_spin_orbit_eV": 1.11, "magnetic_order": "none"}, "notes_on_the_results": {"notes": ["With 2% less and more volume (steps of 0.02 in ln V), and the shape and atoms relaxed, the pressure changes by +1.25 and −1.15 GPa, which is a bulk modulus of 59.8 GPa. Each 1% of volume changes a by 0.35% and c by 0.31%.", "The r²SCAN+rVV10 gap changes by −35 meV when squeezed and by +34 meV when stretched, so dE/d ln V is 1.74 eV and dE/dP is −29.1 meV per GPa.", "The gap stays direct, so the least direct gap has nearly the same slope."]}, "run_times": {"this_property": ["r²SCAN+rVV10 relaxation in a fixed cell, 5 runs (8 atoms, 200 k-points): from 5 s (1 step) to 9 s (3 steps) on 16 vCPUs (AMD EPYC), summing to 34 s.", "r²SCAN+rVV10 single point with band energies, 3 runs (8 atoms, 75 k-points, bands at 37 k-points): 9 to 11 s each on 4 vCPUs (AMD EPYC), summing to 30 s.", "Together these used 11 vCPU-minutes."]}}